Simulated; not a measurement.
{"material": "P6/mmm La₁₀Si₈O₃(10-10) on Im-3m K(110)", "family": "joints between two conductors", "design": {"substrate": "K", "film": "La10Si8O3", "fit": 1}, "method": "One abrupt interface between two stoichiometric slabs in vacuum, at 0 K, with the film strained to the substrate. Each crystal was relaxed beforehand in r²SCAN+rVV10 in VASP. The learned potential PET-MAD ranked its faces and endings, and with D3 chose the arrangement, and but for a ferromagnet set the film's thinning and inner displacements and each slab's far face, which DFT holds as they are. r²SCAN+rVV10 in our DFT code (PAW, 480 eV, dipole correction) relaxed up to 6 Å on each side of the interface, and the same atoms of each slab alone, for up to three pairs of endings. The values are those of the pair with the highest work of separation less what its two cuts cost in the potential.", "check_against_measurements": {"summary": "The works were compared with published values for 30 pairs. The 6 pairs of solid elements, whose values rest on estimated surface energies, were 0.27 J/m² off (root mean square), but the 24 of a metal on a carbide, nitride or boride, mostly measured as liquid drops and then raised by 28% (the median by which the solid metals' calculated surface energies exceed their liquids' measured surface tensions), were 1.3 J/m² too high on average, and their differences hardly beat predicting none (1.15 against 1.26 J/m²). The work functions of 41 faces, nearly all of elements, were 0.31 eV off, and 0.11 eV too low on average. Works between other compounds, and the distance, are unchecked. About a fifth of the library was added after this comparison: most of its magnets, ordered alloys and semimetals, every crystal of over 24 atoms, and those with Pr, Nd or a noble gas.", "properties": {"work of separation": {"bar": "missed, with an error in a change of 1.18 J/m², against a bar of 0.45 and 1.44 for predicting no change", "least_change_taken_as_resolved": "1.45 J/m²"}, "contact potential": {"bar": "missed, with an error in a change of 0.41 eV, against a bar of 0.30 and 0.82 for predicting no change", "least_change_taken_as_resolved": "0.45 eV"}}}, "known_limit": "Where a line on other endings gives only their values, their warnings weren't printed. Such an ending may have a field, charge in its bands, next to no gap or rearranged atoms, as about half of those in a test of junctions did.", "warnings": ["Nothing tests whether the two crystals would react, or whether this interface could be grown. Other faces, endings or oxygen contents can give very different values."], "caution": "Some of these results are doubtful; see the notes after them.", "substrate": {"formula": "K", "space_group": "Im-3m", "lattice_lengths_A": [5.304, 5.304, 5.304], "face": "(110)", "cells_in_the_ending": 1, "outer_planes_before_relaxing": "K, K at 3.8 Å", "bare_work_function_eV": 2.44}, "film": {"formula": "La10Si8O3", "space_group": "P6/mmm", "lattice_lengths_A": [10.943, 10.943, 4.663], "face": "(10-10)", "cells_in_the_ending": 1, "outer_planes_before_relaxing": "La₂Si₂, Si at 1.2 Å, La at 2.0 Å, La₂O₂ at 2.7 Å", "bare_work_function_eV": 3.03}, "fit": "2 cells of La₁₀Si₈O₃(10-10) on 5 of K(110), with [0001] along [1-1-1], in 99.5 Å² and 104 atoms; the film is strained by +2.3% and −4.7% in the plane and +1.1% along its normal", "values": {"work_of_separation_J_per_m2": 0.71, "shortest_distance_across_A": 3.41, "contact_potential_eV": 0.59}, "standard_errors": {}, "definitions": {"work_of_separation_J_per_m2": "The energy to part the interface into two relaxed slabs, with the film still strained.", "shortest_distance_across_A": "The shortest distance between an atom of the substrate and one of the film.", "contact_potential_eV": "The film's work function less the substrate's, on the bare faces that join."}, "search": ["the learned potential PET-MAD, with D3's dispersion, relaxed 30 placings of 3 pairs of endings, and has a work of separation of 0.68 J/m² for this one", "La₁₀Si₈O₃ ends, before relaxing and in one cell of its face, in La₂Si₂, Si at 1.2 Å, La at 2.0 Å, La₂O₂ at 2.7 Å"], "other_endings": ["in the same DFT with La₁₀Si₈O₃ ending in La₂Si₂O, La₂Si₂ at 2.0 Å, which ranks 0.04 J/m² behind: contact potential +0.45 eV and work of separation 0.66 J/m²", "in the same DFT with La₁₀Si₈O₃ ending in LaO, La at 0.8 Å, Si at 1.6 Å, La₂Si₂ at 2.7 Å, which ranks 0.17 J/m² behind: contact potential −0.05 eV and work of separation 0.51 J/m²"], "bonding": "shortest distance across 3.41 Å (Si–K, the film's atom first); contacts within 1.17 times their covalent radii and 0.7 Å of both atoms' shortest: Si–K 8.0 per nm² at 3.41–3.66 Å, La–K 10.1 per nm² at 4.03–4.48 Å", "structure": {"cell_A": [[4.593, 0.0, 0.0], [1.531, 21.654, 0.0], [0.0, 0.0, 44.8]], "symbols": "K K K K K K K K K K K K K K K K K K K K La La Si Si O La La Si Si Si La La La O O La Si Si Si La La La La Si Si O La La Si Si Si La La La O O La Si Si Si La La La La Si Si O La La Si Si Si La La La O O La Si Si Si La La La La Si Si O La La Si Si Si La La La O O La Si Si Si La La", "substrate_atoms": 20, "positions_from_the_learned_potential_A": [[1.53, 2.16, 6.72], [1.53, 21.65, 10.47], [1.63, 2.35, 14.09], [0.48, 0.11, 17.58], [4.59, 6.49, 6.72], [3.06, 4.33, 10.47], [4.23, 6.48, 14.45], [2.92, 3.81, 18.39], [3.06, 10.83, 6.72], [1.53, 8.66, 10.47], [3.2, 10.97, 14.28], [1.09, 9.14, 17.88], [1.53, 15.16, 6.72], [4.59, 12.99, 10.47], [1.37, 15.16, 14.11], [3.65, 14.15, 18.39], [4.59, 19.49, 6.72], [3.06, 17.32, 10.47], [4.22, 19.58, 14.08], [1.5, 17.81, 17.64], [2.92, 3.6, 37.82], [1.78, 19.84, 38.08], [0.46, 1.33, 37.91], [1.55, 16.68, 37.9], [4.07, 19.83, 37.46], [2.68, 0.14, 35.95], [3.93, 17.88, 35.96], [1.49, 15.6, 35.83], [0.53, 2.41, 35.84], [1.77, 19.84, 34.75], [2.92, 3.6, 33.88], [1.58, 17.13, 33.12], [0.43, 0.89, 33.12], [3.88, 17.13, 33.11], [2.73, 0.89, 33.12], [4.07, 19.84, 32.36], [1.39, 14.42, 31.51], [1.68, 18.66, 30.41], [1.87, 21.01, 30.41], [2.77, 1.58, 30.33], [3.84, 16.44, 30.33], [4.07, 19.84, 28.32], [0.62, 3.6, 28.32], [1.61, 17.51, 28.32], [0.4, 0.51, 28.33], [2.92, 3.6, 28.33], [3.84, 16.44, 26.32], [2.77, 1.58, 26.32], [1.87, 21.02, 26.23], [1.68, 18.66, 26.24], [0.61, 3.58, 25.13], [4.07, 19.83, 24.27], [0.41, 0.96, 23.56], [1.6, 17.03, 23.56], [2.71, 0.71, 23.33], [3.9, 17.34, 23.38], [2.92, 3.57, 22.54], [1.76, 19.82, 21.83], [0.54, 2.36, 20.73], [1.45, 15.62, 20.76], [3.91, 17.86, 20.95], [2.7, 0.15, 20.92], [3.69, 14.43, 37.82], [1.01, 9.01, 38.08], [1.23, 12.16, 37.91], [0.78, 5.86, 37.9], [3.3, 9.01, 37.46], [3.44, 10.97, 35.95], [3.17, 7.06, 35.96], [0.72, 4.78, 35.83], [1.29, 13.24, 35.84], [1.0, 9.01, 34.75], [3.69, 14.42, 33.88], [0.82, 6.31, 33.12], [1.2, 11.72, 33.12], [3.11, 6.31, 33.11], [3.5, 11.72, 33.12], [3.3, 9.01, 32.36], [0.62, 3.6, 31.51], [0.91, 7.83, 30.41], [1.1, 10.19, 30.41], [3.53, 12.41, 30.33], [3.08, 5.61, 30.33], [3.3, 9.01, 28.32], [1.39, 14.42, 28.32], [0.85, 6.68, 28.32], [1.17, 11.34, 28.33], [3.69, 14.43, 28.33], [3.08, 5.61, 26.32], [3.53, 12.41, 26.32], [1.1, 10.19, 26.23], [0.92, 7.83, 26.24], [1.38, 14.42, 25.13], [3.3, 9.0, 24.27], [1.17, 11.79, 23.57], [0.84, 6.21, 23.57], [3.47, 11.53, 23.35], [3.15, 6.52, 23.38], [3.67, 14.4, 22.54], [1.01, 9.0, 21.87], [1.29, 13.17, 20.77], [0.7, 4.81, 20.8], [3.17, 7.04, 20.93], [3.46, 10.96, 20.93]], "relaxed_positions_A": [[1.53, 2.16, 6.72], [1.53, 21.65, 10.47], [1.62, 2.36, 14.03], [0.41, 0.16, 17.54], [4.59, 6.49, 6.72], [3.06, 4.33, 10.47], [4.25, 6.49, 14.45], [2.91, 3.83, 18.4], [3.06, 10.83, 6.72], [1.53, 8.66, 10.47], [3.18, 11.01, 14.29], [1.07, 9.1, 17.82], [1.53, 15.16, 6.72], [4.59, 12.99, 10.47], [1.35, 15.18, 14.07], [3.69, 14.14, 18.39], [4.59, 19.49, 6.72], [3.06, 17.32, 10.47], [4.21, 19.58, 14.08], [1.57, 17.77, 17.58], [2.92, 3.59, 37.87], [1.77, 19.83, 38.13], [0.46, 1.32, 37.95], [1.55, 16.67, 37.95], [4.06, 19.82, 37.51], [2.67, 0.13, 36.0], [3.93, 17.87, 36.01], [1.48, 15.59, 35.88], [0.52, 2.4, 35.89], [1.77, 19.83, 34.8], [2.92, 3.59, 33.93], [1.58, 17.12, 33.16], [0.43, 0.88, 33.17], [3.88, 17.12, 33.16], [2.73, 0.88, 33.17], [4.07, 19.83, 32.41], [1.39, 14.41, 31.56], [1.68, 18.65, 30.46], [1.86, 21.0, 30.46], [2.76, 1.57, 30.38], [3.84, 16.43, 30.38], [4.07, 19.83, 28.37], [0.62, 3.59, 28.37], [1.61, 17.5, 28.37], [0.4, 0.5, 28.38], [2.92, 3.59, 28.37], [3.84, 16.43, 26.37], [2.76, 1.57, 26.37], [1.86, 21.01, 26.28], [1.68, 18.65, 26.29], [0.62, 3.59, 25.16], [4.07, 19.83, 24.3], [0.4, 0.95, 23.6], [1.6, 17.05, 23.6], [2.69, 0.65, 23.32], [3.91, 17.36, 23.33], [2.92, 3.56, 22.59], [1.77, 19.83, 21.88], [0.53, 2.35, 20.72], [1.47, 15.64, 20.73], [3.91, 17.87, 20.92], [2.69, 0.14, 20.91], [3.69, 14.42, 37.87], [1.01, 9.0, 38.13], [1.23, 12.15, 37.95], [0.78, 5.85, 37.95], [3.3, 9.0, 37.51], [3.44, 10.96, 36.0], [3.17, 7.05, 36.01], [0.72, 4.76, 35.88], [1.29, 13.22, 35.89], [1.0, 9.0, 34.8], [3.68, 14.41, 33.93], [0.81, 6.3, 33.16], [1.2, 11.71, 33.17], [3.11, 6.3, 33.16], [3.49, 11.71, 33.17], [3.3, 9.0, 32.41], [0.62, 3.59, 31.56], [0.91, 7.82, 30.46], [1.1, 10.18, 30.46], [3.53, 12.4, 30.38], [3.08, 5.6, 30.38], [3.3, 9.0, 28.37], [1.39, 14.41, 28.37], [0.85, 6.67, 28.37], [1.16, 11.33, 28.38], [3.68, 14.42, 28.37], [3.07, 5.6, 26.37], [3.53, 12.4, 26.37], [1.1, 10.18, 26.28], [0.91, 7.82, 26.29], [1.39, 14.42, 25.17], [3.3, 9.0, 24.29], [1.17, 11.78, 23.61], [0.85, 6.23, 23.6], [3.46, 11.45, 23.33], [3.15, 6.56, 23.32], [3.69, 14.44, 22.59], [1.01, 9.0, 21.81], [1.32, 13.24, 20.82], [0.69, 4.76, 20.82], [3.16, 7.01, 20.9], [3.46, 11.0, 20.91]], "largest_force_eV_per_A": 0.02}, "notes_on_the_results": {"warnings": ["The interface has rearranged, moving an atom of K in K by 3.9 Å. The work includes that, and another search could end elsewhere."]}, "run_times": ["structure search with the learned potential PET-MAD and D3 (104 atoms): 146 s on 16 vCPUs (Intel Xeon).", "r²SCAN+rVV10 relaxation of a slab in our DFT code, 5 runs (20 to 104 atoms): 36 to 2,303 s each on 16 vCPUs (AMD EPYC).", "r²SCAN+rVV10 single point of a slab in our DFT code, 5 runs (20 to 104 atoms): 37 to 1,086 s each on 16 vCPUs (AMD EPYC).", "r²SCAN+rVV10 relaxation of a slab in our DFT code, 2 runs (84 atoms): 247 to 277 s each on 16 vCPUs (AMD EPYC, Intel Xeon).", "r²SCAN+rVV10 single point of a slab in our DFT code, 2 runs (84 atoms): 124 to 203 s each on 16 vCPUs (AMD EPYC, Intel Xeon)."]}